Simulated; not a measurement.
{"subject": "Segregation of Cu in place of Si to the coincidence interface of tetragonal MoSi2(110) with Ti(0001)", "series": ["Guests in place of Si at the coincidence interface of tetragonal MoSi2(110) with Ti(0001), in which the guest changes", "Cu in place of Si at the interfaces of MoSi2 (C11b), in which the other material or the faces that meet changes"], "method": "Plane-wave PAW r²SCAN, at a cutoff of 450 eV, with no spin–orbit coupling, zero-point energy or entropy. The periodic cell has 108 sites and one guest for every 0.71 nm² of the interface, 9.0 Å from its images. Its size is fixed, and its second interface, whose atoms are held, is 13.5 Å away across the MoSi2. The learned potential PET-MAD proposed forms at the interface from 62 starts. r²SCAN relaxed 8 of those forms, mostly the likeliest to be lowest. The perfect crystal, in a cell of 81 sites, was searched likewise. Throughout, the perfect crystal included, the guest replaces one Si atom. It may prefer another sort of site, which isn't compared here. A guest beside a vacancy wasn't tried, and a large one may lie lower there. Nor was it tried on the sites of the Ti or inside that, where it may lie lower. Relaxations ran to 0.015 eV/Å, looser than the program's default, on 6 k-points with a Gaussian smearing of 0.25 eV. Each energy is a single point on 35 k-points, at a smearing of 0.15 eV, with a search for lower electronic states, extrapolated to no smearing. In those the program solves a few k-points and interpolates to the rest, which isn't its default, and the search's trials take a coarser mesh. The other cells' meshes are about as dense. The other methods are such single points on r²SCAN's lowest structures, scaled to their own volume of MoSi2: PBEsol (360 eV, lengths × 0.9978) and RPBE (360 eV, lengths × 1.0101). Neighbours are an element's atoms up to 1.25 times as far as its nearest. A Bader charge is left out where the program warned that the basins are ill-defined. A segregation energy is a form's energy less that of the guest's lowest form in the perfect crystal, so a negative one means that the interface binds it. The perfect crystal's lowest form was also relaxed in r²SCAN in a cell of 432 sites. That changes its lowest energy by -0.34 eV in r²SCAN, -0.26 eV in PBEsol and -0.27 eV in RPBE, and the segregation energies count from there. Whether the guest would dissolve or precipitate isn't tested.", "known_errors": "In our tests on 6 cases at interfaces, twice the area moved the lowest segregation energy by 0.04 eV on average (8% of the mean size, and at most 0.11 eV), and the change in the work of separation by 0.07 eV on average (8% of the mean size, and at most 0.18 eV). Harder searches on other potentials found a form over 0.05 eV lower, in the bulk or at the interface, in none of 20 random cases, and on the faces in 4 of 20. None of those tests had a compound wire or SiO2. In MoSi2 and WSi2 a defect's energy can converge slowly with the cell's size. So a weak binding's sign may differ at a lower coverage. ", "lab_check": "Too few measurements could be compared to pass or fail our segregation energies at interfaces. Against the only one, a loosely measured enthalpy at Al's interface with Al₂O₃, r²SCAN bound the guest too weakly, by 57% of the measured size.", "clean_interface": {"method": "r²SCAN", "surface_cells_of_wire_and_partner": [4, 9], "angle_between_their_shortest_lattice_vectors_deg": 0.1, "wire_strain_percent": 0, "partner_principal_strains_percent": [2.8, 2.5], "wire_thickness_A": 13.5, "partner_thickness_A": 9.2, "wire_atoms_in_a_full_layer": 12, "wire_atoms_added_at_the_interface": 0, "wires_outer_layers": [{"atoms": 12, "spacing_from_the_partners_first_layer_A": 2.31}], "pairs_across_the_interface": {"Mo-Ti": {"shortest_A": 2.55, "within_3.77_A": {"pairs_per_nm2": 26.8, "mean_A": 3.3}}, "Si-Ti": {"shortest_A": 2.43, "within_3.25_A": {"pairs_per_nm2": 24.0, "mean_A": 2.73}}}, "work_of_separation_J_m2": 3.98, "work_of_parting_one_layer_within_the_wire_J_m2": 3.75, "found_by": "learned potentials' searches over translations and the number of the wire's formula units, with the lowest forms relaxed in r²SCAN. The orientation and termination were chosen, and the interface was kept sharp."}, "doubts": ["Some of these results are doubtful; see the notes after them."], "in_the_perfect_crystal": [{"form": "in place of Si", "r²SCAN": {"site_without_the_guest": {"neighbours": "9 Si at a mean 2.88 Å and 5 Mo at a mean 2.60 Å", "Voronoi_volume_A3": 13.4}, "guest_to_neighbours_A": {"Si": [2.51, 2.51, 2.51, 2.51, 2.53], "Mo": [2.65, 2.7, 2.7, 2.7, 2.7]}, "guest_Voronoi_volume_A3": 13.1, "largest_move_of_the_host_A": 0.1, "guest_Bader_charge_e": -0.18, "guest_Hirshfeld_moment_muB": 0.0}, "PBEsol": {"guest_Hirshfeld_moment_muB": 0.0}, "RPBE": {"guest_Hirshfeld_moment_muB": 0.0}}], "at_the_interface": [{"form": "in place of Si, 1.0 Å from the plane", "such_places_per_nm2": 2.82, "r²SCAN": {"site_without_the_guest": {"neighbours": "4 Si at a mean 2.65 Å, 4 Mo at a mean 2.64 Å and 3 Ti at a mean 2.84 Å", "Voronoi_volume_A3": 14.1}, "guest_to_neighbours_A": {"Si": [2.48, 2.49, 2.54, 2.73], "Ti": [2.58, 2.68], "Mo": [2.66, 2.7, 2.71, 2.82]}, "guest_Voronoi_volume_A3": 14.0, "largest_move_of_the_host_A": 0.24, "guest_Hirshfeld_moment_muB": 0.0, "segregation_energy_eV": 0.09}, "PBEsol": {"guest_Hirshfeld_moment_muB": 0.0}, "RPBE": {"guest_Hirshfeld_moment_muB": 0.0}}, {"form": "in place of Si, 1.0 Å from the plane", "such_places_per_nm2": 2.82, "r²SCAN": {"site_without_the_guest": {"neighbours": "4 Mo at a mean 2.64 Å, 4 Si at a mean 2.65 Å and 3 Ti at a mean 2.86 Å", "Voronoi_volume_A3": 14.2}, "guest_to_neighbours_A": {"Si": [2.48, 2.49, 2.52, 2.75], "Ti": [2.59, 2.67, 3.24], "Mo": [2.67, 2.7, 2.71, 2.84]}, "guest_Voronoi_volume_A3": 14.0, "largest_move_of_the_host_A": 0.26, "guest_Hirshfeld_moment_muB": 0.0, "segregation_energy_eV": 0.12}}, {"form": "in place of Si, 1.4 Å from the plane (the tightest site)", "such_places_per_nm2": 1.41, "r²SCAN": {"site_without_the_guest": {"neighbours": "4 Mo at a mean 2.57 Å, 6 Si at a mean 2.69 Å and 1 Ti at a mean 2.43 Å", "Voronoi_volume_A3": 12.7}, "guest_to_neighbours_A": {"Si": [2.37, 2.45, 2.45, 2.49], "Ti": [2.4], "Mo": [2.5, 2.67, 2.72, 2.72]}, "guest_Voronoi_volume_A3": 12.4, "largest_move_of_the_host_A": 0.12, "guest_Hirshfeld_moment_muB": 0.0, "segregation_energy_eV": 0.18}}, {"form": "in place of Si, 1.4 Å from the plane", "such_places_per_nm2": 1.41, "r²SCAN": {"site_without_the_guest": {"neighbours": "4 Mo at a mean 2.56 Å, 6 Si at a mean 2.70 Å and 1 Ti at a mean 2.44 Å", "Voronoi_volume_A3": 12.7}, "guest_to_neighbours_A": {"Si": [2.37, 2.46, 2.46, 2.48], "Ti": [2.41], "Mo": [2.52, 2.65, 2.71, 2.71]}, "guest_Voronoi_volume_A3": 12.5, "largest_move_of_the_host_A": 0.13, "guest_Bader_charge_e": -0.4, "guest_Hirshfeld_moment_muB": 0.0, "segregation_energy_eV": 0.22}}, {"form": "in place of Si, 3.5 Å from the plane", "such_places_per_nm2": 1.41, "r²SCAN": {"site_without_the_guest": {"neighbours": "5 Si at a mean 2.57 Å and 5 Mo at a mean 2.60 Å", "Voronoi_volume_A3": 13.0}, "guest_to_neighbours_A": {"Si": [2.28, 2.46, 2.49, 2.55, 2.55], "Mo": [2.6, 2.68, 2.68, 2.71, 2.72]}, "guest_Voronoi_volume_A3": 12.6, "largest_move_of_the_host_A": 0.16, "guest_Bader_charge_e": -0.25, "guest_Hirshfeld_moment_muB": 0.0, "segregation_energy_eV": 0.34}}, {"form": "in place of Si, 3.5 Å from the plane", "such_places_per_nm2": 1.41, "r²SCAN": {"site_without_the_guest": {"neighbours": "5 Si at a mean 2.57 Å and 5 Mo at a mean 2.60 Å", "Voronoi_volume_A3": 13.0}, "guest_to_neighbours_A": {"Si": [2.28, 2.48, 2.49, 2.55, 2.55], "Mo": [2.6, 2.68, 2.68, 2.7, 2.72]}, "guest_Voronoi_volume_A3": 12.7, "largest_move_of_the_host_A": 0.15, "guest_Hirshfeld_moment_muB": 0.0, "segregation_energy_eV": 0.34}}, {"form": "in place of Si, 1.1 Å from the plane (the roomiest site)", "such_places_per_nm2": 1.41, "r²SCAN": {"site_without_the_guest": {"neighbours": "4 Mo at a mean 2.63 Å, 4 Si at a mean 2.67 Å and 3 Ti at a mean 2.87 Å", "Voronoi_volume_A3": 14.2}, "guest_to_neighbours_A": {"Si": [2.51, 2.58, 2.58, 2.68], "Ti": [2.64, 2.64], "Mo": [2.64, 2.64, 2.76, 2.87]}, "guest_Voronoi_volume_A3": 14.2, "largest_move_of_the_host_A": 0.21, "guest_Hirshfeld_moment_muB": 0.0, "segregation_energy_eV": 0.39}}], "lowest_form": {"segregation_energy_eV": {"r²SCAN": 0.09, "PBEsol": 0.06, "RPBE": 0.07}, "agreement": "The methods agree on the sign. In r²SCAN, PBEsol and RPBE the guest prefers the bulk. They span 0.03 eV, or 33% of the largest."}, "cohesion": {"method": "The cell is parted between its two materials by 13 Å of vacuum, with a dipole correction, and relaxed. The change in the work of separation is the guest's energy on the faces less that in its lowest form at the interface (Rice and Wang's measure), so a positive one strengthens it and a negative one embrittles it. This is ideal brittle parting, with no plasticity, and it matters only as far as the guest gathers there. r²SCAN relaxed 5 of the potential's forms on the faces. The two materials stay joined at the cell's second interface.", "lab_check": "This sort missed its lab check, of the sign of a guest's effect on adhesion. With the guest in the lowest form that counted on either face, r²SCAN (in some cases r²SCAN+rVV10) had the right sign in 12 of 13 cases where it lowers a measured adhesion, and in 6 of 11 where it raises one (3 of 11 before we found values on oxides' faces unsound, and stopped counting them). With the guest kept on the wire's face those were 9 of 13 and 9 of 11. Most of the measurements are loose, and a bare face can be far more reactive than a real one.", "doubts": ["Some of these results are doubtful; see the notes after them."], "with_the_guest_on_the_face_of_the_wire": {"form": "in place of Si, 0.2 Å beyond the outermost plane of the face of MoSi2", "r²SCAN": {"site_without_the_guest": {"neighbours": "4 Si at a mean 2.61 Å and 4 Mo at a mean 2.61 Å"}, "guest_to_neighbours_A": {"Si": [2.51, 2.6, 2.61, 2.72], "Mo": [2.65, 2.66, 2.66, 2.83]}, "largest_move_of_the_host_A": 0.06, "guest_Bader_charge_e": -0.05, "guest_Hirshfeld_moment_muB": 0.0, "change_in_work_function_eV": 0.07, "segregation_energy_eV": -0.87}, "PBEsol": {"guest_Hirshfeld_moment_muB": 0.0}, "RPBE": {"guest_Hirshfeld_moment_muB": 0.0}, "change_in_work_of_separation_eV_per_guest": {"r²SCAN": -0.96, "PBEsol": -0.85, "RPBE": -0.96}, "at_this_coverage": {"r²SCAN": {"J_m2": -0.22, "percent_of_the_clean_work": -5.5}}, "agreement": "The methods agree on the sign. In r²SCAN, PBEsol and RPBE it lowers the work of separation of the interface. They span 0.11 eV, or 11% of the largest."}, "with_the_guest_on_the_face_of_the_other_material": {"form": "1.8 Å beyond the outermost plane of the face of Ti, with one Si site left empty on the other face", "r²SCAN": {"site_without_the_guest": {"neighbours": "4 Si at a mean 2.61 Å and 4 Mo at a mean 2.61 Å"}, "guest_to_neighbours_A": {"Ti": [2.48, 2.58, 2.59]}, "largest_move_of_the_host_A": 0.14, "guest_Bader_charge_e": -0.74, "guest_Hirshfeld_moment_muB": 0.21, "change_in_work_function_eV": -0.02, "segregation_energy_eV": 0.25}, "PBEsol": {"guest_Hirshfeld_moment_muB": 0.03}, "RPBE": {"guest_Hirshfeld_moment_muB": 0.14}, "change_in_work_of_separation_eV_per_guest": {"r²SCAN": 0.17, "PBEsol": 0.26, "RPBE": -0.18}, "at_this_coverage": {"r²SCAN": {"J_m2": 0.04, "percent_of_the_clean_work": 1.0}}, "agreement": "The methods disagree on the sign. In RPBE it lowers the work of this parting, which isn't the easiest. In r²SCAN and PBEsol it raises the work of this parting, which isn't the easiest. They span 0.44 eV, or 169% of the largest."}, "notes_on_the_results": {"doubts": ["In r²SCAN, PBEsol and RPBE, on the faces, the cell without the guest is magnetic, and the guest can change its moments.", "The clean MoSi2 parts more easily within itself, so this isn't where the joint would break, and its own atoms may also gain by staying on the other face."]}}, "structure": {"about": "The lowest form at the interface, relaxed in r²SCAN, in Å, from the guest outwards. The interface is normal to z.", "cell": [[9.035, 0.0, 0.0], [4.496, 7.837, 0.0], [-0.394, -0.228, 22.774]], "atoms": "Cu 0.00 0.00 0.00; Si 2.12 -1.19 -0.50; Si -2.14 -1.27 -0.09; Si 0.06 2.54 -0.12; Ti 0.90 1.25 2.08; Mo 0.02 -2.65 -0.27; Ti -0.63 -1.48 2.15; Mo 2.32 1.35 -0.26; Mo -2.34 1.37 -0.16; Si 1.12 0.65 -2.40; Mo -1.13 -0.67 -2.50; Si -1.13 1.94 -2.37; Ti -2.04 1.12 2.33; Ti 2.34 -1.47 1.92; Si 1.11 -1.98 -2.53; Si -3.36 0.65 -2.39; Mo 1.11 3.24 -2.51; Si -1.09 -3.26 -2.53; Mo 3.43 -0.66 -2.50; Ti -0.73 3.80 2.07; Ti -3.69 -1.34 2.07; Si 2.28 -3.81 -0.08; Ti -0.63 0.31 4.40; Si 4.47 -0.08 -0.13; Si -2.24 -3.88 -0.49; Si -3.36 -1.96 -2.45; Ti 3.94 1.23 2.06; Si 3.40 1.94 -2.46; Si 0.01 -0.01 -4.72; Ti 2.34 3.84 1.95; Ti 2.38 0.28 4.32; Ti 0.91 -2.26 4.38; Mo -4.46 -2.64 -0.26; Si 4.48 2.67 -0.10; Ti 0.84 2.99 4.29; Ti -2.20 -2.26 4.32; Si -2.23 -1.31 -4.72; Mo -2.24 1.30 -4.73; Si 0.02 2.60 -4.74; Mo 2.28 1.29 -4.74; Si 2.30 -1.31 -4.74; Mo 0.03 -2.63 -4.76; Ti -2.20 2.94 4.41; Ti -3.70 0.36 4.42; Ti 3.78 2.99 4.32; Si 2.25 3.89 -4.76; Si 4.54 -0.01 -4.73; Ti 0.83 1.22 6.58; Ti -0.64 -1.40 6.71; Ti 5.40 3.77 2.13; Si -5.61 -3.27 -2.44; Mo 5.65 3.27 -2.45; Mo -4.49 -2.63 -4.75; Si 4.55 2.60 -4.72; Mo -1.10 -0.68 -7.00; Si 1.17 0.64 -7.01; Ti -5.23 -2.23 4.33; Ti 2.28 -1.39 6.67; Ti -2.22 1.21 6.74; Si -1.11 1.93 -6.98; Si 1.15 -1.99 -6.99; Si -3.34 0.64 -6.97; Ti -3.70 -1.35 6.69; Mo 3.42 -0.67 -6.99; Si -1.09 -3.29 -7.00; Mo 1.15 3.24 -7.02; Ti 0.81 -3.94 6.70; Ti 3.85 1.25 6.69; Ti -2.15 -3.96 6.60; Si 3.39 1.93 -7.01; Si -3.36 -2.00 -7.01; Ti -0.67 0.43 8.93; Si 6.78 3.89 -4.72; Ti 2.24 0.41 8.88; Ti 0.78 3.00 8.64; Si 0.04 -0.02 -9.28; Ti -5.22 -3.96 6.59; Ti 0.79 -2.23 9.11; Ti -2.23 -2.27 8.94; Si -5.59 -3.29 -7.01; Mo 5.67 3.24 -7.00; Mo -2.20 1.29 -9.23; Si 2.33 -1.32 -9.20; Mo 0.02 -2.66 -9.23; Si -2.22 -1.34 -9.28; Mo 2.29 1.28 -9.28; Ti -2.17 3.02 8.93; Si 0.04 2.59 -9.35; Ti -3.75 0.38 9.10; Ti 3.74 3.02 8.94; Si 4.53 -0.04 -9.20; Si 2.27 3.88 -9.35; Ti -5.24 -2.28 8.88; Mo -4.47 -2.65 -9.28; Si 4.54 2.58 -9.28; Si 0.80 0.31 11.11; Si -1.55 1.66 11.13; Mo -1.48 -0.92 11.31; Si 1.20 -1.99 -11.24; Mo 0.77 2.99 11.19; Si 3.07 1.64 11.11; Si -3.36 0.60 -11.24; Si -1.41 -3.50 11.14; Mo 3.04 -0.92 11.33; Si -3.76 -2.17 11.11; Si 6.81 3.88 -9.28; Mo 5.29 2.99 11.31; Si -6.04 -3.47 11.11"}, "notes_on_the_results": {"doubts": ["Some forms at the interface were set aside, since their host stayed below the clean cell's energy without the guest. So that cell isn't its own lowest form.", "A form at the interface that relaxed about 0.1 eV lower isn't counted, since in it the host took a lower form of its own, whose gain isn't in that figure."]}, "run_times": ["relaxations with the learned potential PET-MAD, which propose the guest's sites, 3 runs (81 to 108 atoms): 48 to 213 s each on 16 vCPUs (AMD EPYC).", "r²SCAN relaxation, 14 runs (81 to 108 atoms): 49 to 445 s each on 8 vCPUs (AMD EPYC, AMD EPYC 9755).", "r²SCAN single point, with a search for lower electronic states, in the DFT code, 12 runs (81 to 108 atoms): 231 to 1,392 s each on 8 vCPUs (AMD EPYC, AMD EPYC 9755, Intel Xeon, Intel Xeon 6975P-C).", "PBEsol stresses of the perfect crystal, for its lattice, in the DFT code (3 atoms): 20 s on 16 vCPUs (AMD EPYC).", "PBEsol single point, with a search for lower electronic states, in the DFT code, 6 runs (81 to 108 atoms): 127 to 458 s each on 8 vCPUs (AMD EPYC, AMD EPYC 9755).", "RPBE stresses of the perfect crystal, for its lattice, in the DFT code (3 atoms): 19 s on 16 vCPUs (AMD EPYC).", "RPBE single point, with a search for lower electronic states, in the DFT code, 6 runs (81 to 108 atoms): 97 to 498 s each on 8 vCPUs (AMD EPYC, AMD EPYC 9755).", "r²SCAN relaxation, in which at least one calculation stopped for want of memory, 7 runs: 247 to 1,052 s each on 8 vCPUs (AMD EPYC, AMD EPYC 9755, Intel Xeon).", "r²SCAN relaxation (108 atoms): 30 s on one H200.", "r²SCAN relaxation, 3 runs (108 atoms): 362 to 1,314 s each on 16 vCPUs (AMD EPYC, Intel Xeon, Intel Xeon 6975P-C).", "r²SCAN relaxation, 4 runs (108 to 432 atoms): 21 to 51 s each on one H100.", "r²SCAN single point, with a search for lower electronic states, in the DFT code (108 atoms): 89 s on one H200.", "r²SCAN single point, with a search for lower electronic states, in the DFT code, 4 runs (108 to 432 atoms): 52 to 99 s each on one H100.", "PBEsol single point, with a search for lower electronic states, in the DFT code, 5 runs (108 to 432 atoms): 22 to 61 s each on one H100.", "RPBE single point, with a search for lower electronic states, in the DFT code, 5 runs (108 to 432 atoms): 24 to 59 s each on one H100.", "rev-vdW-DF2 stresses of the perfect crystal, for its lattice, in the DFT code (3 atoms): 36 s on 16 vCPUs (Intel Xeon).", "rev-vdW-DF2 single point, with a search for lower electronic states, in the DFT code, 2 runs (81 atoms): 126 to 232 s each on 8 vCPUs (AMD EPYC, Intel Xeon).", "rev-vdW-DF2 single point, with a search for lower electronic states, in the DFT code, 2 runs (432 atoms): 23 to 35 s each on one H100."]}